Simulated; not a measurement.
{"formula": "Ta3RhPt2", "space_group": "P4/mmm", "property": "Bader charges", "method": {"name": "r²SCAN, with Bader's analysis of the density", "program": "our DFT code", "known_error": "In our tests on over 100 crystals, our DFT code's and VASP's mean charges of an element differed by 0.01 e in the median, and by about 0.3 e at most, in perchlorates, where our DFT code's match a calculation with all the electrons."}, "notes": ["Sites are numbered by element in the order of the structure's list, and are given only where an element's atoms differ by 0.05 e or more.", "A Bader charge is not an oxidation state: in a salt it's usually smaller, and in an alloy it also counts how the atoms share the space.", "Our own script averages the atoms' charges, and gives any maximum of the density on a bond between two like atoms of a non-metal or metalloid to those atoms.", "Electrons between the atoms, as in an electride, count as an atom's unless the density has a maximum there.", "The values leave out spin–orbit coupling."], "structure": {"cell": {"a": 2.814, "c": 12.086}, "sites": [["Ta", "1a", 0, 0, 0], ["Ta", "2g", 0, 0, 0.34], ["Rh", "1d", 0.5, 0.5, 0.5], ["Pt", "2h", 0.5, 0.5, 0.1684]], "relaxed_in": "r²SCAN", "starting_structure": "a calculated one from the Alexandria database"}, "values": {"mean_charges_e": {"Ta": 1.13, "Rh": -1.06, "Pt": -1.16}, "charges_of_unlike_sites_e": {"Ta1": 1.18, "Ta2": 1.1}, "mean_basin_volumes_Å3": {"Ta": 13.6, "Rh": 17.1, "Pt": 19.0}}, "ground_state": {"method": "r²SCAN", "program": "our DFT code", "energy_above_hull_meV_per_atom": 25, "magnetic_order": "none"}, "run_times": {"this_property": ["Our DFT code, r²SCAN single point with Bader charges (6 atoms, 900 k-points): 20 s on 4 vCPUs (AMD EPYC)."]}}